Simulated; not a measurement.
{"formula": "C20H24N2O14Rb2", "space_group": "P-1", "property": "effective masses", "method": {"name": "r²SCAN+rVV10 without spin–orbit coupling or phonons, as the bare bands' conductivity masses, averaged over each edge's carriers at 300 K", "program": "The DFT code and BoltzTraP2 26.3.1"}, "notes": ["By the lengths of its bonds it only just counts as layered, so the mass within its layers needn't be that of separate sheets.", "A carrier's mass is the harmonic mean over directions.", "The distance to the next band is the least at one k-point, among the states within 0.1 eV of the edge.", "Values are capped at 50 mₑ. A heavier mass is only rough, and the interpolation's noise can make it far too light.", "Coordinates of k are in the reciprocal axes of the conventional cell.", "The remaining notes are on the crystal's structure and ground state.", "The gap in r²SCAN+rVV10 is typically 20 to 30% too narrow, by our tests."], "caution": "Some of these results are doubtful; see the notes after them.", "structure": {"cell": {"a": 5.821, "b": 6.591, "c": 17.419, "alpha": 96.84, "beta": 92.44, "gamma": 115.51}, "sites": [["Rb", "2i", 0.1212, 0.2128, 0.3991], ["C", "2i", 0.0677, 0.1383, 0.1034], ["C", "2i", 0.0665, 0.0001, 0.9669], ["C", "2i", 0.0694, 0.8665, 0.8271], ["C", "2i", 0.3145, 0.7678, 0.3364], ["C", "2i", 0.3279, 0.2747, 0.1073], ["C", "2i", 0.3309, 0.1408, 0.9724], ["C", "2i", 0.4592, 0.2769, 0.0418], ["C", "2i", 0.4714, 0.1397, 0.9043], ["C", "2i", 0.4754, -0.0037, 0.7689], ["C", "2i", 0.4952, 0.806, 0.2736], ["O", "2i", 0.0409, 0.2355, 0.2369], ["O", "2i", 0.1194, 0.8019, 0.3242], ["O", "2i", 0.1303, 0.3601, 0.8262], ["O", "2i", 0.1934, 0.3073, 0.5641], ["O", "2i", 0.2986, 0.7381, 0.0933], ["O", "2i", 0.3515, 0.7599, 0.5589], ["O", "2i", 0.3606, 0.6938, 0.3957], ["N", "2i", 0.3348, 0.9929, 0.8371], ["H", "2i", -0.0157, 0.3342, 0.8554], ["H", "2i", 0.0528, 0.309, 0.7724], ["H", "2i", 0.0786, 0.279, 0.6059], ["H", "2i", 0.2867, 0.5957, 0.5602], ["H", "2i", 0.351, 0.3005, 0.5843], ["H", "2i", 0.3192, 0.1757, 0.7028], ["H", "2i", 0.3454, 0.7687, 0.5035], ["H", "2i", 0.3379, 0.9888, 0.211], ["H", "2i", 0.3369, 0.616, 0.9544], ["H", "2i", 0.3697, 0.8334, 0.7315], ["H", "2i", 0.4346, 0.3798, 0.1611], ["H", "2i", 0.411, 0.6481, 0.232]], "relaxed_in": "r²SCAN+rVV10", "starting_structure": "a measured one from the Crystallography Open Database"}, "values": {"electron_mass_mₑ": 6.1, "electron_masses_by_direction_mₑ": {"along a": 2.1, "at 9° from the normal to the ac plane": "over 50", "normal to the ab plane": "over 50"}, "electron_mass_within_layers_mₑ": 4.0, "electron_density_of_states_mass_mₑ": 6.6, "effective_density_of_conduction_states_at_300_K_per_cm3": 4.3e+20, "conduction_bottom_at": "zone-boundary point k = (0.5, 0, 0)", "distance_to_the_next_conduction_band_eV": 1.56, "hole_mass_mₑ": 1.8, "hole_masses_by_direction_mₑ": {"at 14° from the normal to the bc plane": 0.88, "at 12° from b": 1.8, "normal to the ab plane": "over 50"}, "hole_mass_within_layers_mₑ": 1.2, "hole_density_of_states_mass_mₑ": 2.0, "effective_density_of_valence_states_at_300_K_per_cm3": 7.3e+19, "valence_top_at": "Γ", "distance_to_the_next_valence_band_eV": 0.21}, "ground_state": {"method": "r²SCAN+rVV10", "program": "dft", "energy_above_hull_meV_per_atom": 116, "magnetic_order": "none"}, "notes_on_the_results": {"notes": ["Electrons, whose edge lies at the zone-boundary point k = (0.5, 0, 0): 2.11 mₑ along a, 55 at 9° from the normal to the ac plane and over 100000 normal to the ab plane, with a harmonic mean of 6.08. Within the layers the mass runs from 2.11 mₑ along a to 55 at 9° from the normal to the ac plane, with a harmonic mean of 4.05, or 4.04 with the heavier counted as 50. Their density-of-states mass, with all bands and valleys, is 6.64 mₑ. At the edge's own wavevector, the next band lies 1.75 eV higher. Among the states within 0.1 eV of the edge, that vertical distance falls to about 1.56 eV.", "Holes, whose edge lies at Γ: 0.88 mₑ at 14° from the normal to the bc plane, 1.77 at 12° from b and 2500 normal to the ab plane, with a harmonic mean of 1.76. Within the layers the mass runs from 0.88 mₑ at 14° from the normal to the bc plane to 1.77 at 12° from b, with a harmonic mean of 1.17. Their density-of-states mass, with all bands and valleys, is 2.04 mₑ. At the edge's own wavevector, the next band lies 0.33 eV lower. Among the states within 0.1 eV of the edge, that vertical distance falls to about 0.21 eV."], "on_the_method": {"known_error": "We have no test on bands as narrow as its electrons', whose masses depend strongly on the functional, and whose real carriers often hop as small polarons, while in our tests the holes' masses of nine semiconductors were 13% off HSE06's."}}, "run_times": {"this_property": ["r²SCAN+rVV10 single point with band energies, 5 runs (62 atoms, 16 k-points): from 20 s (bands at 58 k-points) to 88 s (bands at 320 k-points) on 16 vCPUs (AMD EPYC), summing to 4.1 min.", "BoltzTraP2, band interpolation and Boltzmann transport (62 atoms, 5 bands, 519 irreducible k-points): 6 s on 4 vCPUs (Intel Xeon).", "Together these used 67 vCPU-minutes."]}}